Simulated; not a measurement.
{"formula": "Na2Al2Si3O10·2H2O", "space_group": "Fdd2", "property": "Raman spectrum", "method": {"name": "harmonic modes at Γ, from force constants, Born charges and Raman tensors by perturbation theory in r²SCAN, with Placzek's formula for a powder's areas at 532 nm and 300 K, off resonance", "program": "The DFT code, with our own scripts for the modes, their symmetries and their areas", "known_error": "In our tests on 40 insulators, half of 110 measured Raman lines were met within 1.4%, and nine in ten within 7%; the line of largest area was the one that is measured strongest in 8 of 10 crystals (whose spectra we took from memory), and no efficiency was set against a measured one."}, "notes": ["Strongest means of largest area. Widths aren't calculated, and a narrow line may stand taller.", "Only a few kinds of bond are examined in naming a mode's motion, so it may also stretch others.", "Polar modes are given at their transverse frequencies, with only the Raman area that is scattered within about 15 cm⁻¹ of those. Their longitudinal and oblique waves scatter at other frequencies, and are left out of the lines, the total and the shares.", "Stability away from Γ wasn't calculated.", "The remaining notes are on the crystal's structure and ground state.", "The gap in r²SCAN is typically 20 to 30% too narrow, by our tests."], "caution": "The crystal's structure or ground state is in some doubt; see the notes after the results.", "values": {"lines_allowed_by_symmetry": 135, "strongest_line_cm-1": 3467, "strongest_line_percent_of_area": 15, "strongest_line_efficiency_1e-9_per_cm_per_sr": 14, "total_efficiency_1e-9_per_cm_per_sr": 90, "lines": [{"frequency_cm-1": 54, "symmetry": "A2", "area_percent_of_strongest": "<1", "kinetic_energy_and_motion": "O 90%"}, {"frequency_cm-1": 73, "symmetry": "A1", "area_percent_of_strongest": 2, "kinetic_energy_and_motion": "O 97%"}, {"frequency_cm-1": 90, "symmetry": "B1", "area_percent_of_strongest": "<1", "kinetic_energy_and_motion": "O 72%"}, {"frequency_cm-1": 92, "symmetry": "B2", "area_percent_of_strongest": "<1", "kinetic_energy_and_motion": "O 77%, Si 16%"}, {"frequency_cm-1": 100, "symmetry": "A2", "area_percent_of_strongest": "<1", "kinetic_energy_and_motion": "O 47%, Na 25%, Si 15%"}, {"frequency_cm-1": 102, "symmetry": "A2", "area_percent_of_strongest": "<1", "kinetic_energy_and_motion": "O 51%, Na 32%"}, {"frequency_cm-1": 106, "symmetry": "B1", "area_percent_of_strongest": 25, "kinetic_energy_and_motion": "O 82%"}, {"frequency_cm-1": 108, "symmetry": "B2", "area_percent_of_strongest": 2, "kinetic_energy_and_motion": "O 58%, Na 32%"}, {"frequency_cm-1": 111, "symmetry": "A1", "area_percent_of_strongest": 1, "kinetic_energy_and_motion": "Na 46%, O 43%"}, {"frequency_cm-1": 117, "symmetry": "B2", "area_percent_of_strongest": 3, "kinetic_energy_and_motion": "O 79%"}, {"frequency_cm-1": 122, "symmetry": "B1", "area_percent_of_strongest": 5, "kinetic_energy_and_motion": "O 57%, Na 31%"}, {"frequency_cm-1": 125, "symmetry": "A1", "area_percent_of_strongest": "<1", "kinetic_energy_and_motion": "O 57%, Na 25%"}, {"frequency_cm-1": 132, "symmetry": "A2", "area_percent_of_strongest": "<1", "kinetic_energy_and_motion": "Na 46%, O 42%"}, {"frequency_cm-1": 136, "symmetry": "A1", "area_percent_of_strongest": 11, "kinetic_energy_and_motion": "O 79%; shifts H₂O groups"}, {"frequency_cm-1": 137, "symmetry": "B1", "area_percent_of_strongest": 3, "kinetic_energy_and_motion": "O 49%, Na 37%"}, {"frequency_cm-1": 138, "symmetry": "B2", "area_percent_of_strongest": 4, "kinetic_energy_and_motion": "O 47%, Na 36%"}, {"frequency_cm-1": 141, "symmetry": "A2", "area_percent_of_strongest": 3, "kinetic_energy_and_motion": "O 81%; shifts H₂O groups"}, {"frequency_cm-1": 143, "symmetry": "B2", "area_percent_of_strongest": 7, "kinetic_energy_and_motion": "O 76%"}, {"frequency_cm-1": 150, "symmetry": "A1", "area_percent_of_strongest": 2, "kinetic_energy_and_motion": "Na 67%, O 26%"}, {"frequency_cm-1": 153, "symmetry": "B1", "area_percent_of_strongest": "<1", "kinetic_energy_and_motion": "O 67%"}, {"frequency_cm-1": 167, "symmetry": "A1", "area_percent_of_strongest": 43, "kinetic_energy_and_motion": "O 62%, Al 15%"}, {"frequency_cm-1": 168, "symmetry": "B2", "area_percent_of_strongest": 7, "kinetic_energy_and_motion": "O 48%, Na 35%"}, {"frequency_cm-1": 175, "symmetry": "B1", "area_percent_of_strongest": "<1", "kinetic_energy_and_motion": "O 71%, Si 21%"}, {"frequency_cm-1": 180, "symmetry": "A2", "area_percent_of_strongest": 4, "kinetic_energy_and_motion": "O 45%, Na 44%"}, {"frequency_cm-1": 186, "symmetry": "B2", "area_percent_of_strongest": "<1", "kinetic_energy_and_motion": "O 69%"}, {"frequency_cm-1": 186, "symmetry": "B1", "area_percent_of_strongest": 2, "kinetic_energy_and_motion": "O 47%, Na 29%"}, {"frequency_cm-1": 194, "symmetry": "A2", "area_percent_of_strongest": 5, "kinetic_energy_and_motion": "O 47%, Na 39%"}, {"frequency_cm-1": 204, "symmetry": "A1", "area_percent_of_strongest": 5, "kinetic_energy_and_motion": "O 46%, Na 36%"}, {"frequency_cm-1": 209, "symmetry": "B1", "area_percent_of_strongest": "<1", "kinetic_energy_and_motion": "Na 60%, O 35%"}, {"frequency_cm-1": 210, "symmetry": "A2", "area_percent_of_strongest": "<1", "kinetic_energy_and_motion": "O 52%, Na 23%, Si 16%"}, {"frequency_cm-1": 211, "symmetry": "B2", "area_percent_of_strongest": "<1", "kinetic_energy_and_motion": "Na 78%, O 17%"}, {"frequency_cm-1": 216, "symmetry": "A1", "area_percent_of_strongest": 13, "kinetic_energy_and_motion": "O 58%, Na 31%"}, {"frequency_cm-1": 219, "symmetry": "A2", "area_percent_of_strongest": "<1", "kinetic_energy_and_motion": "O 53%, Na 32%"}, {"frequency_cm-1": 222, "symmetry": "B1", "area_percent_of_strongest": 2, "kinetic_energy_and_motion": "O 58%, Na 26%"}, {"frequency_cm-1": 225, "symmetry": "B2", "area_percent_of_strongest": 2, "kinetic_energy_and_motion": "O 66%, Na 19%"}, {"frequency_cm-1": 243, "symmetry": "A1", "area_percent_of_strongest": 4, "kinetic_energy_and_motion": "O 46%, Si 19%, Al 19%"}, {"frequency_cm-1": 245, "symmetry": "A2", "area_percent_of_strongest": "<1", "kinetic_energy_and_motion": "O 55%, Na 41%"}, {"frequency_cm-1": 246, "symmetry": "B2", "area_percent_of_strongest": "<1", "kinetic_energy_and_motion": "O 73%"}, {"frequency_cm-1": 250, "symmetry": "B1", "area_percent_of_strongest": "<1", "kinetic_energy_and_motion": "O 66%, Na 27%"}, {"frequency_cm-1": 251, "symmetry": "A1", "area_percent_of_strongest": "<1", "kinetic_energy_and_motion": "Na 52%, O 44%"}, {"frequency_cm-1": 271, "symmetry": "A1", "area_percent_of_strongest": 2, "kinetic_energy_and_motion": "O 82%"}, {"frequency_cm-1": 271, "symmetry": "B2", "area_percent_of_strongest": 1, "kinetic_energy_and_motion": "O 43%, Na 30%"}, {"frequency_cm-1": 278, "symmetry": "B1", "area_percent_of_strongest": "<1", "kinetic_energy_and_motion": "O 60%, Si 19%, Al 17%"}, {"frequency_cm-1": 282, "symmetry": "B2", "area_percent_of_strongest": 1, "kinetic_energy_and_motion": "O 57%, Na 19%"}, {"frequency_cm-1": 282, "symmetry": "A2", "area_percent_of_strongest": "<1", "kinetic_energy_and_motion": "O 85%"}, {"frequency_cm-1": 285, "symmetry": "B1", "area_percent_of_strongest": 1, "kinetic_energy_and_motion": "O 72%, Na 21%"}, {"frequency_cm-1": 292, "symmetry": "B1", "area_percent_of_strongest": "<1", "kinetic_energy_and_motion": "O 58%, Si 15%"}, {"frequency_cm-1": 297, "symmetry": "B2", "area_percent_of_strongest": "<1", "kinetic_energy_and_motion": "O 84%"}, {"frequency_cm-1": 305, "symmetry": "A2", "area_percent_of_strongest": "<1", "kinetic_energy_and_motion": "O 64%, Al 19%, Si 16%"}, {"frequency_cm-1": 307, "symmetry": "A1", "area_percent_of_strongest": 8, "kinetic_energy_and_motion": "O 89%"}, {"frequency_cm-1": 318, "symmetry": "A2", "area_percent_of_strongest": "<1", "kinetic_energy_and_motion": "O 74%"}, {"frequency_cm-1": 324, "symmetry": "B2", "area_percent_of_strongest": "<1", "kinetic_energy_and_motion": "O 74%, Al 20%"}, {"frequency_cm-1": 332, "symmetry": "B1", "area_percent_of_strongest": 2, "kinetic_energy_and_motion": "O 80%"}, {"frequency_cm-1": 337, "symmetry": "A2", "area_percent_of_strongest": "<1", "kinetic_energy_and_motion": "O 80%"}, {"frequency_cm-1": 343, "symmetry": "A1", "area_percent_of_strongest": "<1", "kinetic_energy_and_motion": "O 70%, Al 20%"}, {"frequency_cm-1": 357, "symmetry": "B2", "area_percent_of_strongest": 1, "kinetic_energy_and_motion": "O 71%, Al 16%"}, {"frequency_cm-1": 357, "symmetry": "B1", "area_percent_of_strongest": "<1", "kinetic_energy_and_motion": "Al 48%, O 44%"}, {"frequency_cm-1": 360, "symmetry": "A1", "area_percent_of_strongest": 5, "kinetic_energy_and_motion": "O 93%"}, {"frequency_cm-1": 376, "symmetry": "A2", "area_percent_of_strongest": "<1", "kinetic_energy_and_motion": "O 77%"}, {"frequency_cm-1": 401, "symmetry": "A2", "area_percent_of_strongest": "<1", "kinetic_energy_and_motion": "O 71%, Si 26%"}, {"frequency_cm-1": 406, "symmetry": "B1", "area_percent_of_strongest": "<1", "kinetic_energy_and_motion": "O 86%"}, {"frequency_cm-1": 408, "symmetry": "A2", "area_percent_of_strongest": "<1", "kinetic_energy_and_motion": "O 45%, Al 31%, Si 22%"}, {"frequency_cm-1": 408, "symmetry": "B2", "area_percent_of_strongest": "<1", "kinetic_energy_and_motion": "O 76%"}, {"frequency_cm-1": 411, "symmetry": "A1", "area_percent_of_strongest": 3, "kinetic_energy_and_motion": "O 75%, Si 20%"}, {"frequency_cm-1": 417, "symmetry": "B2", "area_percent_of_strongest": 1, "kinetic_energy_and_motion": "O 66%, Si 20%"}, {"frequency_cm-1": 422, "symmetry": "B1", "area_percent_of_strongest": 2, "kinetic_energy_and_motion": "O 76%"}, {"frequency_cm-1": 438, "symmetry": "B2", "area_percent_of_strongest": "<1", "kinetic_energy_and_motion": "O 68%, Si 22%"}, {"frequency_cm-1": 439, "symmetry": "A1", "area_percent_of_strongest": 28, "kinetic_energy_and_motion": "O 52%, Al 31%, Si 17%"}, {"frequency_cm-1": 442, "symmetry": "B1", "area_percent_of_strongest": 8, "kinetic_energy_and_motion": "O 69%, Si 23%"}, {"frequency_cm-1": 483, "symmetry": "A1", "area_percent_of_strongest": 8, "kinetic_energy_and_motion": "O 82%"}, {"frequency_cm-1": 491, "symmetry": "A2", "area_percent_of_strongest": 2, "kinetic_energy_and_motion": "O 92%"}, {"frequency_cm-1": 522, "symmetry": "A2", "area_percent_of_strongest": "<1", "kinetic_energy_and_motion": "H 79%; turns H₂O groups"}, {"frequency_cm-1": 524, "symmetry": "B2", "area_percent_of_strongest": 7, "kinetic_energy_and_motion": "H 71%, O 19%; turns H₂O groups"}, {"frequency_cm-1": 528, "symmetry": "A1", "area_percent_of_strongest": 61, "kinetic_energy_and_motion": "O 80%, H 15%"}, {"frequency_cm-1": 532, "symmetry": "A2", "area_percent_of_strongest": "<1", "kinetic_energy_and_motion": "O 79%"}, {"frequency_cm-1": 532, "symmetry": "B1", "area_percent_of_strongest": 10, "kinetic_energy_and_motion": "H 68%, O 20%; turns H₂O groups"}, {"frequency_cm-1": 537, "symmetry": "A1", "area_percent_of_strongest": 6, "kinetic_energy_and_motion": "H 60%, O 30%; turns H₂O groups"}, {"frequency_cm-1": 564, "symmetry": "B1", "area_percent_of_strongest": 3, "kinetic_energy_and_motion": "H 52%, O 24%, Si 15%"}, {"frequency_cm-1": 569, "symmetry": "A1", "area_percent_of_strongest": "<1", "kinetic_energy_and_motion": "H 77%; turns H₂O groups"}, {"frequency_cm-1": 571, "symmetry": "A2", "area_percent_of_strongest": "<1", "kinetic_energy_and_motion": "H 56%, O 26%; turns H₂O groups"}, {"frequency_cm-1": 579, "symmetry": "B1", "area_percent_of_strongest": "<1", "kinetic_energy_and_motion": "O 51%, Al 23%, H 19%"}, {"frequency_cm-1": 584, "symmetry": "B2", "area_percent_of_strongest": "<1", "kinetic_energy_and_motion": "H 75%, O 17%; turns H₂O groups"}, {"frequency_cm-1": 593, "symmetry": "A2", "area_percent_of_strongest": "<1", "kinetic_energy_and_motion": "O 44%, Al 33%"}, {"frequency_cm-1": 602, "symmetry": "A1", "area_percent_of_strongest": 1, "kinetic_energy_and_motion": "O 42%, Al 39%, Si 17%"}, {"frequency_cm-1": 605, "symmetry": "B2", "area_percent_of_strongest": "<1", "kinetic_energy_and_motion": "O 58%, Si 24%"}, {"frequency_cm-1": 628, "symmetry": "B1", "area_percent_of_strongest": "<1", "kinetic_energy_and_motion": "H 29%, O 28%, Al 21%"}, {"frequency_cm-1": 631, "symmetry": "B2", "area_percent_of_strongest": "<1", "kinetic_energy_and_motion": "O 39%, Si 26%, Al 22%"}, {"frequency_cm-1": 648, "symmetry": "A2", "area_percent_of_strongest": "<1", "kinetic_energy_and_motion": "O 34%, H 24%, Si 21%"}, {"frequency_cm-1": 668, "symmetry": "A1", "area_percent_of_strongest": "<1", "kinetic_energy_and_motion": "Si 46%, O 22%, Al 17%"}, {"frequency_cm-1": 685, "symmetry": "B2", "area_percent_of_strongest": "<1", "kinetic_energy_and_motion": "Al 47%, O 25%, Si 24%"}, {"frequency_cm-1": 700, "symmetry": "A2", "area_percent_of_strongest": "<1", "kinetic_energy_and_motion": "Si 48%, Al 30%, O 17%"}, {"frequency_cm-1": 703, "symmetry": "A1", "area_percent_of_strongest": 2, "kinetic_energy_and_motion": "Al 35%, Si 34%, O 27%"}, {"frequency_cm-1": 703, "symmetry": "B1", "area_percent_of_strongest": "<1", "kinetic_energy_and_motion": "Al 34%, O 29%, Si 20%"}, {"frequency_cm-1": 719, "symmetry": "B1", "area_percent_of_strongest": "<1", "kinetic_energy_and_motion": "O 36%, Si 34%, Al 29%"}, {"frequency_cm-1": 720, "symmetry": "A1", "area_percent_of_strongest": 8, "kinetic_energy_and_motion": "Al 32%, O 31%, Si 21%"}, {"frequency_cm-1": 722, "symmetry": "B2", "area_percent_of_strongest": 2, "kinetic_energy_and_motion": "Al 34%, O 31%, Si 29%"}, {"frequency_cm-1": 741, "symmetry": "B1", "area_percent_of_strongest": "<1", "kinetic_energy_and_motion": "Si 47%, H 27%, O 18%"}, {"frequency_cm-1": 748, "symmetry": "B2", "area_percent_of_strongest": "<1", "kinetic_energy_and_motion": "Si 50%, O 22%, H 17%"}, {"frequency_cm-1": 765, "symmetry": "A2", "area_percent_of_strongest": 2, "kinetic_energy_and_motion": "H 66%; turns H₂O groups"}, {"frequency_cm-1": 768, "symmetry": "A1", "area_percent_of_strongest": "<1", "kinetic_energy_and_motion": "H 77%; turns H₂O groups"}, {"frequency_cm-1": 774, "symmetry": "A2", "area_percent_of_strongest": "<1", "kinetic_energy_and_motion": "O 32%, Al 29%, H 23%"}, {"frequency_cm-1": 780, "symmetry": "B2", "area_percent_of_strongest": "<1", "kinetic_energy_and_motion": "H 70%, Si 18%; turns H₂O groups"}, {"frequency_cm-1": 786, "symmetry": "B1", "area_percent_of_strongest": "<1", "kinetic_energy_and_motion": "H 57%, Si 23%; turns H₂O groups"}, {"frequency_cm-1": 968, "symmetry": "B2", "area_percent_of_strongest": "<1", "kinetic_energy_and_motion": "O 74%, Si 21%; stretches Si–O"}, {"frequency_cm-1": 970, "symmetry": "A1", "area_percent_of_strongest": 2, "kinetic_energy_and_motion": "O 75%, Si 22%; stretches Si–O"}, {"frequency_cm-1": 975, "symmetry": "B1", "area_percent_of_strongest": "<1", "kinetic_energy_and_motion": "O 67%, Si 30%; stretches Si–O"}, {"frequency_cm-1": 975, "symmetry": "A2", "area_percent_of_strongest": "<1", "kinetic_energy_and_motion": "O 77%, Si 16%; stretches Si–O"}, {"frequency_cm-1": 984, "symmetry": "A1", "area_percent_of_strongest": 1, "kinetic_energy_and_motion": "O 69%, Si 28%; stretches Si–O"}, {"frequency_cm-1": 993, "symmetry": "B1", "area_percent_of_strongest": "<1", "kinetic_energy_and_motion": "O 78%, Si 18%; stretches Si–O"}, {"frequency_cm-1": 1001, "symmetry": "B2", "area_percent_of_strongest": "<1", "kinetic_energy_and_motion": "O 71%, Si 26%; stretches Si–O"}, {"frequency_cm-1": 1007, "symmetry": "A2", "area_percent_of_strongest": "<1", "kinetic_energy_and_motion": "O 67%, Si 30%; stretches Si–O"}, {"frequency_cm-1": 1008, "symmetry": "A1", "area_percent_of_strongest": "<1", "kinetic_energy_and_motion": "O 70%, Si 28%; stretches Si–O"}, {"frequency_cm-1": 1018, "symmetry": "B2", "area_percent_of_strongest": "<1", "kinetic_energy_and_motion": "O 69%, Si 28%; stretches Si–O"}, {"frequency_cm-1": 1018, "symmetry": "B1", "area_percent_of_strongest": "<1", "kinetic_energy_and_motion": "O 69%, Si 28%; stretches Si–O"}, {"frequency_cm-1": 1039, "symmetry": "A2", "area_percent_of_strongest": "<1", "kinetic_energy_and_motion": "O 72%, Si 22%; stretches Si–O"}, {"frequency_cm-1": 1043, "symmetry": "A1", "area_percent_of_strongest": 9, "kinetic_energy_and_motion": "O 80%, Si 19%; stretches Si–O"}, {"frequency_cm-1": 1064, "symmetry": "B1", "area_percent_of_strongest": "<1", "kinetic_energy_and_motion": "O 81%, Si 16%; stretches Si–O"}, {"frequency_cm-1": 1071, "symmetry": "B2", "area_percent_of_strongest": "<1", "kinetic_energy_and_motion": "O 80%, Si 17%; stretches Si–O"}, {"frequency_cm-1": 1082, "symmetry": "A2", "area_percent_of_strongest": "<1", "kinetic_energy_and_motion": "O 83%; stretches Si–O"}, {"frequency_cm-1": 1089, "symmetry": "A1", "area_percent_of_strongest": 2, "kinetic_energy_and_motion": "O 85%; stretches Si–O"}, {"frequency_cm-1": 1096, "symmetry": "B2", "area_percent_of_strongest": "<1", "kinetic_energy_and_motion": "O 70%, Si 27%; stretches Si–O"}, {"frequency_cm-1": 1097, "symmetry": "A2", "area_percent_of_strongest": 3, "kinetic_energy_and_motion": "O 73%, Si 24%; stretches Si–O"}, {"frequency_cm-1": 1118, "symmetry": "B1", "area_percent_of_strongest": "<1", "kinetic_energy_and_motion": "O 68%, Si 30%; stretches Si–O"}, {"frequency_cm-1": 1618, "symmetry": "A1", "area_percent_of_strongest": "<1", "kinetic_energy_and_motion": "H 94%; bends H₂O groups"}, {"frequency_cm-1": 1622, "symmetry": "B1", "area_percent_of_strongest": "<1", "kinetic_energy_and_motion": "H 93%; bends H₂O groups"}, {"frequency_cm-1": 1623, "symmetry": "B2", "area_percent_of_strongest": 1, "kinetic_energy_and_motion": "H 94%; bends H₂O groups"}, {"frequency_cm-1": 1628, "symmetry": "A2", "area_percent_of_strongest": "<1", "kinetic_energy_and_motion": "H 93%; bends H₂O groups"}, {"frequency_cm-1": 3460, "symmetry": "B2", "area_percent_of_strongest": 49, "kinetic_energy_and_motion": "H 95%; stretches O–H"}, {"frequency_cm-1": 3460, "symmetry": "B1", "area_percent_of_strongest": 19, "kinetic_energy_and_motion": "H 95%; stretches O–H"}, {"frequency_cm-1": 3467, "symmetry": "A1", "area_percent_of_strongest": 100, "kinetic_energy_and_motion": "H 95%; stretches O–H"}, {"frequency_cm-1": 3477, "symmetry": "A2", "area_percent_of_strongest": 11, "kinetic_energy_and_motion": "H 95%; stretches O–H"}, {"frequency_cm-1": 3696, "symmetry": "B1", "area_percent_of_strongest": 31, "kinetic_energy_and_motion": "H 94%; stretches O–H"}, {"frequency_cm-1": 3696, "symmetry": "A1", "area_percent_of_strongest": 51, "kinetic_energy_and_motion": "H 94%; stretches O–H"}, {"frequency_cm-1": 3697, "symmetry": "B2", "area_percent_of_strongest": 14, "kinetic_energy_and_motion": "H 94%; stretches O–H"}, {"frequency_cm-1": 3705, "symmetry": "A2", "area_percent_of_strongest": 2, "kinetic_energy_and_motion": "H 94%; stretches O–H"}], "optical_modes_by_where_symmetry_allows_them": {"Raman": "34A2", "Raman and infrared": "33A1 + 34B1 + 34B2"}, "mean_electronic_permittivity": 2.2}, "structure": {"cell": {"a": 18.266, "b": 18.591, "c": 6.585}, "sites": [["Na", "16b", 0.0297, 0.2193, 0], ["Al", "16b", 0.0366, 0.4054, 0.2523], ["H", "16b", 0.051, 0.3562, 0.8309], ["H", "16b", 0.1026, 0.3118, 0.6875], ["Si", "8a", 0, 0, 0.3672], ["Si", "16b", 0.0975, 0.0382, 0.9944], ["O", "16b", 0.0225, 0.4308, 0.0002], ["O", "16b", 0.0449, 0.0978, 0.8914], ["O", "16b", 0.0559, 0.3108, 0.7567], ["O", "16b", 0.0702, 0.0226, 0.2277], ["O", "16b", 0.0687, 0.3167, 0.2577], ["O", "16b", 0.0984, 0.4641, 0.3672]], "relaxed_in": "r²SCAN", "starting_structure": "a measured one from the Crystallography Open Database"}, "ground_state": {"method": "r²SCAN", "program": "dft", "energy_above_hull_meV_per_atom": 0, "magnetic_order": "none"}, "notes_on_the_results": {"notes": ["In the vibration at 3467 cm⁻¹, with the largest move of an atom taken as 0.1 Å, the first-order changes of length include +0.01 to +0.11 Å for O–H (0.97 to 0.98 Å long).", "For the three strongest lines, the sites with at least 15% of the kinetic energy are: H1 (93%) in the A1 line at 3467 cm⁻¹; O6 (26%) and O2 (22%) in the A1 line at 528 cm⁻¹; H2 (92%) in the A1 line at 3696 cm⁻¹. An element's sites are numbered in the structure's order.", "The remaining notes are on the crystal's structure and ground state.", "Learned potentials relaxed some other structures of this formula and put them higher, and DFT didn't calculate them, so one may still be lower."]}, "run_times": {"this_property": ["r²SCAN DFPT Γ-point phonons, permittivity and Born charges with their ground state (46 atoms, 24 k-points, further k-points of its own for the field's response): 98 s on 16 vCPUs (AMD EPYC).", "r²SCAN DFPT Raman tensors and χ⁽²⁾ with their ground state (46 atoms, 3×3×3 k-mesh, further k-points of its own for the field's response): 55 s on 16 vCPUs (AMD EPYC).", "Together these used 41 vCPU-minutes."]}}